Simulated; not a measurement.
{"fragment": "Ru(acac)2", "formula": "RuC10H14O4", "abbreviations": {"acac": "acetylacetonate, C5H7O2"}, "face": "RuAl(100)", "about": "Part of a network of reactions for the thermal atomic layer deposition of RuAl on itself. The slab was cut from the crystal at rev-vdW-DF2's lattice (a = 2.993 Å), and is 8.8 Å thick, with its lowest 57% of atoms held and Al outermost. In rev-vdW-DF2 it had the lowest surface energy of 8 endings of 5 low-index faces that aren't polar, each in its smallest cell, at chemical potentials midway between those of the film's equilibria with its two neighbouring solids. In rev-vdW-DF2's tests of this slab with Cl, CO and an adatom, a finer k-mesh than the energies' moved an energy of adsorption by up to 0.02 eV (0.9%), a wider cell (where the site was the same) by 0.02 eV (0.9%), and more held layers by 0.02 eV (1.2%), where the percentages are of those energies' mean size.", "method": "Plane-wave PAW DFT. rev-vdW-DF2 made the structures and vibrations, from starts that learned potentials proposed, and r²SCAN+rVV10, optB88-vdW and RPBE are single points on those structures. optB88-vdW is close kin to rev-vdW-DF2, so their agreement shows little, and RPBE has no dispersion, so it binds large fragments too weakly. A star marks what is adsorbed. Each fragment is alone in its cell on a clean face, where a film that grows is crowded and rough. Energies are electronic, with no zero-point energy unless they say so. The slab is Al72Ru54, with its lowest 72 atoms held, in a cell of 1.61 nm² by 27.5 Å, with a dipole correction. Its k-mesh is 2×2 shifted for structures and 3×3 for energies, which are extrapolated from a Gaussian smearing of 0.2 eV. Each energy had a search for lower electronic states. rev-vdW-DF2's also tested for a magnet, and the other methods have spin only where it found one. Free molecules and solids were relaxed in rev-vdW-DF2 too, in cells and meshes of their own, and each method has one cutoff for them and the slab. Atoms count as bonded within 1.22 times the sum of their covalent radii plus 0.1 Å, and hollows of different stacking aren't told apart. Wavenumbers are with the slab held still, so by the reduced mass the stretch of a bond to one of its atoms is too low, by up to about half where that atom is much the lighter.", "search": "The learned potential PET-MAD relaxed 112 starts, which were made by docking it at random sites. It then tried 96 changes to the lowest. Another learned potential relaxed 144 more starts. DFT relaxed 5 of the proposed structures. Its state came from none of those searches' starts, but from a second search or a saddle's descent.", "known_errors": ["Against 9 binding energies of H, O and small molecules on Ru, Rh and Ir, derived from measurements, the mean absolute error was 0.33 eV (29% of the mean size) in rev-vdW-DF2, 0.49 (43%) in r²SCAN+rVV10, 0.33 (29%) in optB88-vdW and 0.29 (25%) in RPBE. In rev-vdW-DF2, all of them were too strong. RPBE's error is mostly that of NH₃ and two alkanes, which it binds too weakly or not at all. In rev-vdW-DF2, 7 differences between them of over 0.2 eV (0.61 on average) were 25% off, and 100% had the right sign. So rev-vdW-DF2 missed our pass mark (0.2 eV and 25%, with differences under 50% off and 85% right in sign). Trends between faces are barely tested. No measured case had a halogen, a precursor or a large ligand, or was on Mo or a compound.", "In all 26 whole reactions that were checked against tabulated enthalpies (of metal halides, carbonyls and RuO₄), all four methods put the way from the gaseous precursor to the film too far uphill, by a mean 1.6 to 1.9 eV a molecule (47% to 57% of the mean size). Their spread doesn't show this error, and how it's shared among the steps is unknown.", "A random 75 early fragments were searched again, about three times as hard and from another seed. In rev-vdW-DF2 that found a state over 0.1 eV lower (3% of a mean formation energy) in 6 of them, by at most 0.8 eV. The larger ones among them had had about 50 to 65 starts on PET-MAD, where later ones have 112."], "first_starts_that_became_something_else_on_PET-MAD": {"Ru(acac)* + acac*": 2, "Ru(CH3C(O)CH(C(CH3)(O))C(CH3)(O)CHC(CH3)O)*": 1, "Ru(cyclo[C(CH3)(O)C(CH3)(O)CH(OC(CH3)(CHC(CH3)(O)))])*": 1, "Ru(cyclo[C(CH3)(O)C(CH3)(O)CH])(acac)*": 1}, "formation_energy_eV": {"reaction": "Ru(solid) + 10 CH4(g) + 4 H2O(g) → Ru(acac)2* + 17 H2(g)", "rev-vdW-DF2": 6.42, "r²SCAN+rVV10": 7.77, "optB88-vdW": 5.71, "RPBE": 10.35, "range": "4.64 eV, 61% of their mean size (2.06 eV without RPBE)", "signs": "agree"}, "in_rev-vdW-DF2": {"bonded": "Ru to 2 Al; O to 1 Al (×4)", "bonds_to_the_slab_Å": {"Ru1–Al(s)": [2.38, 2.38], "O7–Al(s)": [1.79], "O15–Al(s)": [1.8], "O21–Al(s)": [1.79], "O29–Al(s)": [1.8]}, "own_bonds_Å": {"Ru1–C6": 2.2, "C2–C6": 1.51, "C6–O7": 1.35, "Ru1–C8": 2.27, "C6–C8": 1.45, "C8–C10": 1.4, "C10–C11": 1.5, "C10–O15": 1.31, "Ru1–C20": 2.2, "C16–C20": 1.51, "C20–O21": 1.36, "Ru1–C22": 2.27, "C20–C22": 1.45, "C22–C24": 1.4, "C24–C25": 1.5, "C24–O29": 1.31}, "bader_charge_e": -3.67, "bader_charges_e": {"Ru1": -0.64, "C2": 0.04, "C6": 0.54, "O7": -1.35, "C8": -0.1, "C10": 0.68, "C11": 0.02, "O15": -1.36, "C16": 0.04, "C20": 0.54, "O21": -1.35, "C22": -0.1, "C24": 0.68, "C25": 0.02, "O29": -1.36}, "work_function_eV": {"clean": 3.39, "with_it": 3.54}, "largest_move_of_a_slab_atom_Å": 0.24, "poses_and_their_eV_above_it_on_the_structures_mesh": [["Ru to 2 Al; O to 1 Al (×4)", 0.0], ["Ru to 4 Al and 1 Ru; O to 1 Al (×4)", 1.07], ["Ru to 4 Al; C to 1 Al; O to 1 Al (×4)", 1.18], ["Ru to 4 Al and 1 Ru; O to 1 Al (×3)", 1.69]], "structure_Å": "Ru1 0.00 0.00 1.78; C2 2.46 0.39 3.72; H3 3.32 -0.08 4.24; H4 2.85 1.24 3.14; H5 1.76 0.76 4.48; C6 1.84 -0.65 2.81; O7 2.76 -1.19 1.97; C8 0.76 -1.46 3.33; H9 0.34 -1.14 4.29; C10 0.34 -2.73 2.90; C11 -0.73 -3.47 3.66; H12 -0.30 -4.42 4.02; H13 -1.55 -3.74 2.97; H14 -1.14 -2.91 4.51; O15 0.88 -3.44 1.94; C16 -2.46 -0.38 3.72; H17 -2.85 -1.23 3.14; H18 -1.76 -0.75 4.48; H19 -3.32 0.09 4.24; C20 -1.84 0.65 2.80; O21 -2.76 1.19 1.97; C22 -0.76 1.46 3.33; H23 -0.34 1.14 4.29; C24 -0.34 2.73 2.91; C25 0.72 3.48 3.67; H26 1.55 3.75 2.98; H27 0.29 4.43 4.03; H28 1.13 2.92 4.52; O29 -0.88 3.44 1.94; Al(s) -1.13 -1.19 0.06; Al(s) 1.13 1.19 0.06; Al(s) 3.09 -1.05 0.22; Al(s) 1.04 -3.16 0.17; Al(s) -3.08 1.04 0.22; Al(s) -1.04 3.15 0.17"}, "run_times": ["a search for a fragment's poses with the learned potential PET-MAD (155 atoms): 2,063 s on 16 vCPUs (AMD EPYC).", "relaxations with a learned potential, and not DFT (155 atoms): 45 s on one shared H100.", "rev-vdW-DF2 relaxation of a slab, 6 runs (126 to 155 atoms): 84 to 1,413 s each on 16 vCPUs (AMD EPYC).", "rev-vdW-DF2 single point on a slab, with a search for lower electronic states, 3 runs (126 to 155 atoms): 52 to 442 s each on 16 vCPUs (AMD EPYC).", "r²SCAN+rVV10 single point on a slab, with a search for lower electronic states, 2 runs (126 to 155 atoms): 215 to 325 s each on 16 vCPUs (AMD EPYC).", "optB88-vdW single point on a slab, with a search for lower electronic states, 2 runs (126 to 155 atoms): 80 to 91 s each on 16 vCPUs (AMD EPYC).", "RPBE single point on a slab, with a search for lower electronic states, 2 runs (126 to 155 atoms): 63 to 113 s each on 16 vCPUs (AMD EPYC).", "rev-vdW-DF2 force constants of an adsorbate by finite differences in the DFT code, 5 runs (155 atoms): 872 to 3,398 s each on 16 vCPUs (AMD EPYC, Intel Xeon)."]}